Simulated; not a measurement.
{"step": "AlI3* → AlI2* + I*", "covered_by": "PF3*, 3 in the cell, or 2.9 a nm²", "face": "IrAl(110)", "about": "Part of a network of reactions for the thermal atomic layer deposition of IrAl on itself. The slab was cut from the crystal at rev-vdW-DF2's lattice (a = 3.006 Å), and is 6.5 Å thick, with its lowest 50% of atoms held and Al and Ir outermost. In rev-vdW-DF2 it had the lowest surface energy, by only 1 to 3%, of 8 endings of 5 low-index faces that aren't polar, each in its smallest cell, at chemical potentials midway between those of the film's equilibria with its two neighbouring solids. In rev-vdW-DF2's tests of this slab with Cl, CO and an adatom, a finer k-mesh than the energies' moved an energy of adsorption by up to 0.04 eV (2.2%), a wider cell (where the site was the same) by 0.02 eV (1.0%), and more held layers by 0.08 eV (4.1%), where the percentages are of those energies' mean size.", "method": "Plane-wave PAW DFT in our DFT code. rev-vdW-DF2 made the structures and vibrations, from starts that learned potentials proposed, and r²SCAN+rVV10, optB88-vdW and RPBE are single points on those structures. optB88-vdW is close kin to rev-vdW-DF2, so their agreement shows little. RPBE has no dispersion, so it binds large fragments too weakly, to the slab and to each other. A star marks what is adsorbed. Energies are electronic, with no zero-point energy unless they say so. PET-MAD ran with D3 dispersion. The slab is Al32Ir32, with its lowest 32 atoms held, in a cell of 1.02 nm² by 25 Å, with a dipole correction. Its k-mesh is 2×2 shifted for structures and 3×3 for energies, which are extrapolated from a Gaussian smearing of 0.2 eV. Each energy had a search for lower electronic states. rev-vdW-DF2's also tested for a magnet, and the other methods have spin only where it found one. In a bond or a structure the slab's atoms are marked (s) and the layer's (l), and z is from the slab's highest atom under the layer alone. Atoms count as bonded within 1.22 times the sum of their covalent radii plus 0.1 Å, and hollows of different stacking aren't told apart. Wavenumbers are with the slab held still, so by the reduced mass the stretch of a bond to one of its atoms is too low, by up to about half where that atom is much the lighter. The layer is held still too, so the stretch of a heavy atom's bond to one of its light atoms can be several times too low. The layer's copies are spectators, and whatever the equation names is added to them. Every structure has that same count, which stay whole on the slab but are arranged anew, and its energy is taken against the layer alone, as its own search arranged it, which needn't be the lowest way. What is added can squeeze the spectators into the rest of a small cell, which can cost more than on a wide face at this coverage. Only a metal atom that is added, bare or in a complex, may bond to spectators, and not if one of its ligands is their like. Any other bond to one counts as another species, and so as another step. Whether such a layer would form, or last at a process's temperature, isn't tested here. Each reactant and product is at its lowest found, in a cell of its own with the whole layer. But AlI3* was sought by landing the free molecule, so a lower form may lie behind a barrier. A path may pass through such a form, and the values still count from the given one.", "the_layer_alone_in_rev-vdW-DF2": {"copies_by_their_bonds": {"P to 1 Ir": 3}}, "search": "The learned potential PET-MAD began 18 scans and 40 guesses with the bonds half made, tried tops in 64 further arrangements of the spectators, and refined the lowest. DFT tried 3 of its lowest paths, and a lower one may exist. Moves between sites, of the spectators too, are taken to be faster than the step.", "known_errors": ["Against 15 barriers of small molecules on Ru, Rh, Ir and NiAl, derived from measurements (three are those of functionals that match molecular beams, one of them RPBE), the mean absolute error was 0.41 eV (46% of the mean size) in rev-vdW-DF2, 0.50 (55%) in r²SCAN+rVV10, 0.35 (39%) in optB88-vdW and 0.16 (18%) in RPBE. On average rev-vdW-DF2 put the 7 from the gas 0.56 eV (77%) too low, the 5 splittings on the surface 0.29 eV (31%) too low and the 3 recombinations 0.28 eV (22%) too high. In rev-vdW-DF2, 29 differences between them of over 0.2 eV (0.87 on average) were 58% off, and 86% had the right sign. So rev-vdW-DF2 missed our pass mark (0.2 eV and 25%, with differences under 50% off and 85% right in sign). RPBE met it. Trends between faces are barely tested. No measured case had a halogen, a precursor or a large ligand, or was on Mo or a silicide.", "In all 26 whole reactions that were checked against tabulated enthalpies (of metal halides, carbonyls and RuO₄), all four methods put the way from the gaseous precursor to the film too far uphill, by a mean 1.6 to 1.9 eV a molecule (47% to 57% of the mean size). Their spread doesn't show this error, and how it's shared among the steps is unknown.", "That check is of clean faces. Among spectators only two values were checked, water's binding among O on Ru and CO's barrier to burning among O on Rh (with 0.44 of a layer, against the measured 0.5), and the mean absolute error was 0.18 eV (20% of the mean size) in rev-vdW-DF2, 0.33 (37%) in r²SCAN+rVV10, 0.18 (21%) in optB88-vdW and 0.27 (30%) in RPBE. These are too few for a pass.", "A lower arrangement may exist. A fragment that is no step's reactant has seldom had such a start.", "Of 161 random states and tops on covered faces, a search twice as long from another seed found one lower by over 0.1 eV for 29 (18%), by 1.12 eV at most, and only a higher one for 25. It found one for 1 of the 2 that had none.", "In 14 random cases with no spin in the narrower cells, VASP's r²SCAN+rVV10 gave the saddles' heights over their two ends within 0.008 eV of this program's on average (1.0% of their mean size), and 0.04 eV at worst."], "outcome": "The top is a saddle that was converged on DFT's forces, with a negative curvature along its mode. DFT relaxations from its two sides gave the structures before and after it. Those could stop at 0.05 eV/Å, so either may be a shelf and no true minimum.", "top_above_the_reactants_eV": {"covered": {"rev-vdW-DF2": 0.07, "r²SCAN+rVV10": 0.01, "optB88-vdW": 0.08, "RPBE": 0.17, "range": "0.16 eV, of values near zero (0.07 eV without RPBE)"}, "clean": {"rev-vdW-DF2": 0.03, "r²SCAN+rVV10": 0.01, "optB88-vdW": 0.05, "RPBE": 0.06}}, "top_above_the_free_molecule_eV": {"covered": {"rev-vdW-DF2": -2.66, "r²SCAN+rVV10": -3.19, "optB88-vdW": -2.62, "RPBE": -0.57, "range": "2.62 eV, 116% of their mean size (0.57 eV without RPBE)", "signs": "agree"}, "clean": {"rev-vdW-DF2": -3.23, "r²SCAN+rVV10": -3.59, "optB88-vdW": -3.14, "RPBE": -1.91}}, "rise_of_the_top_from_the_clean_face_eV": {"rev-vdW-DF2": 0.57, "r²SCAN+rVV10": 0.4, "optB88-vdW": 0.51, "RPBE": 1.34, "range": "0.94 eV, 133% of their mean size (0.17 eV without RPBE)", "signs": "agree"}, "entrance": "PET-MAD pressed the molecule through the layer onto the slab and lifted it off in several ways, and DFT relaxed only the highest point of the lowest one or two, with the height of its centre held and springs that keep its bonds from stretching far, which can raise it. A point whose layer then moved by over 0.8 Å is passed over, so the easiest way in may be lower. It lay 4.4 Å from the slab, and at -0.31 eV against the free molecule in rev-vdW-DF2. So no clear barrier over the gas was seen, but the potential may hide one further in.", "rates": {"about": "By transition-state theory, at kT/h over the highest in free energy of the top and the two sides, with no tunnelling, diffusion or count of equivalent paths. Where two fragments meet, a constant is per site, and is to be multiplied by both coverages. The adsorbate's atoms vibrate harmonically on a rigid slab, with imaginary modes and those under 50 cm⁻¹ raised to that, which understates the entropy of what is loosely bound. They leave out the layer's own vibrations and the entropy of its arrangements. The products apart have no energy here, so no rise to them is counted.", "°C": [200, 300, 400], "forward": {"rev-vdW-DF2_zero_point_change_to_the_top_eV": -0.01, "rev-vdW-DF2_prefactor_over_the_top_at_300_°C_per_s": "3.5e+12", "log10_rate_constant_per_s": {"rev-vdW-DF2": [11.9, 12.0, 12.1], "r²SCAN+rVV10": [12.5, 12.6, 12.6], "optB88-vdW": [11.8, 11.9, 12.0], "RPBE": [10.8, 11.1, 11.4], "range": [1.7, 1.5, 1.2], "range_without_RPBE": [0.7, 0.7, 0.6]}}, "from_the_gas": {"about": "Of an ideal gas that is trapped at every collision, and then either leaves or takes this step, on 15 sites a nm². It assumes a free way to where the path begins, which may be a ready hole in the layer, so the real chance may be orders of magnitude lower.", "collisions_per_site_and_s_at_10_Pa": [4000.0, 3600.0, 3400.0], "log10_chance_per_collision_if_the_way_in_is_free": {"rev-vdW-DF2": [0.0, 0.0, 0.0], "r²SCAN+rVV10": [0.0, 0.0, 0.0], "optB88-vdW": [0.0, 0.0, 0.0], "RPBE": [-0.3, -0.9, -1.4], "range": [0.3, 0.9, 1.4], "range_without_RPBE": [0.0, 0.0, 0.0]}}}, "in_rev-vdW-DF2": {"apart": {"AlI3*": "Al to 1 Ir; I to 1 Ir; I to 2 Al and 1 Ir"}, "along_the_path": {"before": {"eV_against_the_top_on_the_structures_mesh": 0.0, "parting_Al1–I4_Å": 3.07, "bonded": "Al to 1 Al and 1 Ir; I to 1 Ir; I to 1 Al and 1 Ir"}, "top": {"eV_against_the_top_on_the_structures_mesh": 0.0, "parting_Al1–I4_Å": 3.24, "bonded": "Al to 1 Al and 1 Ir; I to 1 Ir; I to 1 Al and 1 Ir"}, "after": {"eV_against_the_top_on_the_structures_mesh": -0.08, "parting_Al1–I4_Å": 4.02, "bonded": "Al to 1 Ir; I to 1 Ir; I to 1 Al and 2 Ir"}}, "at_the_top": {"bonds_to_the_slab_Å": {"Al1–Ir(s)": [2.38], "Al1–Al(s)": [3.16], "I2–Ir(s)": [2.81], "I4–Ir(s)": [2.78], "I4–Al(s)": [2.85]}, "own_bonds_Å": {"Al1–I2": 2.69, "Al1–I3": 2.5, "Al1–I4": 3.24}, "bader_charge_e": 0.48, "bader_charges_e": {"Al1": 1.85, "I2": -0.39, "I3": -0.66, "I4": -0.33}, "work_function_eV": {"the_layer_alone": 5.23, "with_it": 5.07}, "wavenumbers_cm-1": "14 34 42 46 69 79 95 102 112 130 229 431", "to_the_nearest_spectators_Å": ["I4–F(l) 3.22", "I4–F(l) 3.42", "I2–P(l) 3.75"], "structure_Å": "Al1 0.00 0.00 2.16; I2 1.58 2.13 2.65; I3 -0.35 -1.03 4.42; I4 -3.01 1.17 2.32; Al(s) -2.22 -0.14 -0.08; Ir(s) 0.35 -0.11 -0.19; Ir(s) 2.07 2.35 -0.11; Ir(s) -3.20 2.34 -0.20; F(l) -3.21 4.36 2.71; F(l) -4.73 -1.76 2.65; P(l) 4.01 4.95 2.17"}}, "doubts": ["Some of these results are doubtful; see the notes after them."], "notes_on_the_results": {"doubts": ["In rev-vdW-DF2 2 of 4 starts of AlI3* didn't stay as they were. The lowest of those became AlI2* + I*, 0.05 eV above the given state, which may be short-lived.", "On PET-MAD 61 of 112 starts of AlI3* on the clean face broke up, so it may split as it lands. Its state is only the lowest that stayed whole.", "On a rigid slab the saddle has no imaginary mode, so its lowest one is left out of the rates."]}, "run_times": ["a search for a fragment's layers with the learned potential PET-MAD (96 atoms): 1,671 s on 16 vCPUs (AMD EPYC).", "anneals by molecular dynamics, and relaxations with a learned potential, and not DFT (76 atoms): 103 s on one shared H100.", "relaxations with a learned potential, and not DFT (76 atoms): 1 s on one shared H100.", "rev-vdW-DF2 relaxation of a slab in our DFT code, 5 runs (76 atoms): 43 to 185 s each on 16 vCPUs (AMD EPYC, Intel Xeon).", "rev-vdW-DF2 single point on a slab in our DFT code, with a search for lower electronic states, 4 runs (76 to 80 atoms): 69 to 311 s each on 16 vCPUs (AMD EPYC, Intel Xeon).", "a search for a fragment's poses with the learned potential PET-MAD (68 atoms): 512 s on 16 vCPUs (AMD EPYC).", "a search for a step's saddles with the learned potential PET-MAD, 2 runs (68 to 80 atoms): 450 to 1,177 s each on 16 vCPUs (Intel Xeon).", "a search for a fragment's poses among spectators with the learned potential PET-MAD (80 atoms): 560 s on 16 vCPUs (Intel Xeon).", "rev-vdW-DF2 search for a saddle and its ends in our DFT code, with the learned potential PET-MAD choosing the steps (80 atoms): 1,183 s on 16 vCPUs (Intel Xeon).", "r²SCAN+rVV10 single point on a slab in our DFT code, with a search for lower electronic states, 2 runs (76 to 80 atoms): 283 to 322 s each on 16 vCPUs (Intel Xeon).", "optB88-vdW single point on a slab in our DFT code, with a search for lower electronic states, 2 runs (76 to 80 atoms): 36 to 57 s each on 16 vCPUs (AMD EPYC, Intel Xeon).", "RPBE single point on a slab in our DFT code, with a search for lower electronic states, 2 runs (76 to 80 atoms): 41 to 50 s each on 16 vCPUs (Intel Xeon).", "rev-vdW-DF2 force constants of an adsorbate by finite differences in our DFT code (80 atoms): 250 s on 16 vCPUs (AMD EPYC)."]}